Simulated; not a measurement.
{"formula": "SrCoIrGe2", "space_group": "I-4m2", "property": "plasma frequency and Fermi velocity", "method": {"name": "r²SCAN", "program": "The DFT code and BoltzTraP2 26.3.1", "known_error": "In our tests on 28 metals, its plasma frequencies missed the measured ones by 13% in the median and were mostly too high, most of all in the magnets Fe and FeSn, at 1.7 and 2.6 times the measured."}, "notes": ["BoltzTraP2 interpolated the bands from 2378 irreducible k-points. The sums over the Fermi surface are at 300 K, without spin–orbit coupling, averaged over magnetic domains. The plasma frequency is Drude's, unscreened. All electrons are taken to have one mean free path λ, which isn't calculated. Correlations that make electrons heavier are left out.", "These are the figures of the magnetic order that is given, and can change much with that order.", "The remaining notes are on the crystal's structure and ground state.", "r²SCAN puts the magnetic metals Cr, Fe and Co too low in energy beside many of their compounds, so one that has been made can seem unstable, most of all where that element is among its competing phases."], "caution": "The crystal's structure or ground state is in some doubt; see the notes after the results.", "structure": {"cell": {"a": 4.108, "c": 10.894}, "sites": [["Sr", "2a", 0, 0, 0], ["Co", "2c", 0, 0.5, 0.25], ["Ir", "2d", 0, 0.5, 0.75], ["Ge", "4e", 0, 0, 0.3651]], "relaxed_in": "r²SCAN", "starting_structure": "a calculated one from the Open Quantum Materials Database"}, "values": {"plasma_frequency_eV": 3.34, "rms_fermi_velocity_1e5_m_per_s": 5.29, "resistivity_times_mean_free_path_1e-16_ohm_m2": 24.4, "lowest_plasma_frequency_eV": 2.91, "highest_plasma_frequency_eV": 4.05, "resistivity_times_mean_free_path_along_best_axis_1e-16_ohm_m2": 18.8, "resistivity_times_mean_free_path_along_worst_axis_1e-16_ohm_m2": 28.7}, "ground_state": {"method": "r²SCAN", "program": "dft", "energy_above_hull_meV_per_atom": 12, "magnetic_order": "antiferromagnetic", "kind_of_order_is_decided_in_this_method": false}, "notes_on_the_results": {"notes": ["The plasma frequency is 2.91 eV in the ab plane and 4.05 along c, with a root mean square of 3.34. On their own k-mesh, these sums have 0.28 states per eV and atom at the Fermi level.", "The resistivity times λ is 28.7 × 10⁻¹⁶ Ω m² in the ab plane and 18.8 along c, with a harmonic mean of 24.4.", "The remaining notes are on the crystal's structure and ground state.", "The magnetic order is undecided, since the lowest states are too close to rank with confidence. Only some starts reach its moments, and DFT often gives such a metal moments that the real one lacks, so this one's may not be real."]}, "run_times": {"this_property": ["r²SCAN single point with band energies, 11 runs (10 atoms, 576 k-points, spin-polarised): from 51 s (bands at 128 k-points) to 99 s (bands at 413 k-points) on 16 vCPUs (AMD EPYC), summing to 15 min.", "BoltzTraP2, band interpolation and Boltzmann transport, 4 runs (10 atoms, 12 bands): from 6 s (128 irreducible k-points) to 42 s (2,378 irreducible k-points) on 4 vCPUs (AMD EPYC), summing to 64 s.", "Together these used 4.2 vCPU-hours."]}}